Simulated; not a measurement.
{"formula": "K2CdBiH", "space_group": "P2_1/m", "property": "refractive index and optical absorption", "method": {"name": "r²SCAN+rVV10 by independent particles, moved to HSE06's gap, without excitons, local fields, phonons or spin–orbit coupling", "program": "dft", "known_error": "In our tests on 54 crystals with direct gaps over 1.2 eV, it missed the refractive index measured below the gap by 3% on average, while Abbe numbers were about a quarter too high, and absorption near the edge was often only half the measured."}, "notes": ["If p, d or f levels of Bi form a band edge, spin–orbit coupling mixes them, which can brighten a weak or forbidden transition, though not one that parity forbids, and can shrink the spread between polarisations.", "The onsets share the error of HSE06's gap. In our tests on 56 compounds of Tl, Pb or Bi, HSE06 without spin–orbit coupling missed the measured gap by 0.5 eV on average, and was usually too wide.", "Coordinates of k are in the reciprocal axes of the conventional cell.", "The remaining notes are on the crystal's structure and ground state.", "The ground state's two gaps alone don't show whether spin–orbit coupling has inverted the bands.", "Without spin–orbit coupling, the gap in r²SCAN+rVV10 of a compound of Pb, Bi or Po can be far wider than the real one, as it is in PbTe and Bi₂Te₃.", "With spin–orbit coupling a gap in r²SCAN+rVV10 is usually too narrow, unless the bands are inverted, so it needn't be nearer the real one than the gap without."], "caution": "Some of these results are doubtful; see the notes after them.", "values": {"refractive_index_at_long_wavelengths": 2.79, "electronic_permittivity": 7.84, "refractive_index_at_589_nm": 3.71, "refractive_index_at_589_nm_by_polarisation": {"at 37° from a": 3.0, "at 19° from c": 3.69, "along b": 4.45}, "birefringence_at_long_wavelengths": 0.64, "birefringence_at_589_nm": 1.446, "abbe_number": null, "onset_of_direct_absorption_at_1_per_μm_eV": 1.3, "onset_above_band_gap_eV": 0.17, "onset_of_direct_absorption_at_10_per_μm_eV": 1.98, "direct_absorption_at_589_nm_per_μm": 16, "efficiency_of_an_ideal_solar_cell_0.5_μm_thick_by_direct_absorption_percent": 28.1}, "structure": {"cell": {"a": 7.487, "b": 4.887, "c": 8.422, "beta": 108.21}, "sites": [["K", "2e", 0.1289, 0.25, 0.3679], ["K", "2e", 0.2479, 0.25, 0.9508], ["Cd", "2e", 0.5839, 0.25, 0.6814], ["Bi", "2e", 0.6392, 0.25, 0.3265], ["H", "2e", 0.8339, 0.25, 0.8368]], "relaxed_in": "r²SCAN+rVV10", "starting_structure": "a calculated one from the Alexandria database"}, "ground_state": {"method": "r²SCAN+rVV10", "program": "dft", "energy_above_hull_meV_per_atom": 7, "magnetic_order": "none"}, "notes_on_the_results": {"notes": ["Every transition is moved up by 0.23 eV, which makes the least direct gap 1.17 eV, as in HSE06. The band gap in HSE06 is 1.12 eV, and without phonons nothing is absorbed between the two.", "The transition across r²SCAN+rVV10's least direct gap, at the zone-boundary point k = (0.5, 0, 0), is forbidden or nearly so: its Kane energy 2|p|²/m is under 0.01 eV. The first transition at that point whose mean Kane energy is 1 eV or more lies 0.78 eV higher.", "Some polarisation reaches 1 per μm at 1.19 eV, and at 2.10 eV all of them do, a spread of 0.92 eV. The first polarisation lies along b and the last at 41° from a, 90° apart.", "Up to 8 eV, the mean ε₂, smoothed by 0.1 eV, has peaks of 9.1 at 2.3 eV and 9.7 at 3.2 eV.", "Light of 589 nm lies above the direct gap, so the index there is the real part of a complex one, which we haven't tested and which can change fast with the wavelength. The mean index doesn't rise from 656 nm to 486, where it is 3.52 and 3.14, so it has no Abbe number.", "The mean indices, the absorption, its onsets and the efficiency are from n and k averaged over the three principal polarisations, whose permittivities are the eigenvalues of the complex tensor. The electronic permittivity is the mean of those eigenvalues in the static limit, and so needn't be the mean index squared. At 589 nm the three polarisations have indices of 3.00, 3.69 and 4.45, and coefficients 4πk/λ of 1.1, 9.5 and 36 per μm. The onsets that are given for single polarisations are for linear ones, which needn't be these. Where the polarisations differ much, a real film or powder can be far from their mean, depending on its grains' size and orientation.", "Sunlight (AM1.5G) offers 43.7 mA/cm² above the band gap of 1.12 eV, of which a film 500 nm thick on a mirror, with no reflection at its front, absorbs 37.0. With only the radiative loss of a perfect absorber with that gap, a film's efficiency would be 28.1%.", "Spin–orbit coupling, which is left out, narrows the least direct gap by 0.33 eV, and may move the onsets by as much. A solar cell's efficiency could be far from this one.", "The remaining notes are on the crystal's structure and ground state.", "The crystal's relaxation moved far from the starting structure."]}, "run_times": {"this_property": ["HSE06 single point with band energies (10 atoms, 54 k-points, bands at 7 k-points): 23 s on 16 vCPUs (Intel Xeon).", "r²SCAN+rVV10 single point with independent-particle optics (10 atoms, 120 k-points, 106 bands, k·p interpolation between the k-points): 76 s on 4 vCPUs (Intel Xeon).", "r²SCAN+rVV10 single point with independent-particle optics (10 atoms, 120 k-points, 1 k-point for the optics, 17 empty bands): 31 s on 4 vCPUs (Intel Xeon).", "Together these used 13 vCPU-minutes."]}}